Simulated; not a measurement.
{"formula": "RbLi4Ag3F12", "space_group": "Im-3", "property": "relaxed structure and formation energy", "method": {"name": "r²SCAN", "program": "dft", "known_error": "On oxides and halides in our tests, it missed measured formation enthalpies by 0.07 eV per atom and volumes by 1% on average. Its competing phases and elements may have used any of our builds. Put on one zero, their energies agreed within 0.13 meV per atom in nine of ten, but about one magnetic run in fifty ended in another state."}, "notes": ["A learned potential took the relaxation's first steps, and DFT finished it. No distortion of lower symmetry was looked for, except any that an order of spins or orbitals brings, so the crystal may be unstable against one.", "The hull is built from a list of measured and predicted phases of these elements, in the same method. Most of those were relaxed by a learned potential and then loosely by DFT, which in a few left the potential's cell as it was.", "In our tests the cohesive energies of 22 transition metals missed by 0.4 eV per atom on average, and a compound carries its elements' errors in proportion.", "The states at the Fermi level are averaged over about 0.1 eV.", "The formation energy is relative to bcc Rb, bcc Li, fcc Ag and F₂ molecules.", "Our list of phases has no other structure of this formula, so none was compared.", "Without a U, r²SCAN can turn an insulating oxide or halide with moments into a metal.", "r²SCAN can give a metal moments that are too large, or that the real one lacks, and can choose the wrong order."], "caution": "Some of these results are doubtful; see the notes after them.", "structure": {"cell": {"a": 7.724}, "sites": [["Rb", "2a", 0, 0, 0], ["Li", "8c", 0.25, 0.25, 0.25], ["Ag", "6b", 0, 0.5, 0.5], ["F", "24g", 0, 0.1872, 0.3125]], "relaxed_in": "r²SCAN", "before_relaxation": {"source": "a calculated one from the Alexandria database", "space_group": "Im-3", "cell": {"a": 7.909}, "sites": [["Rb", "2a", 0, 0, 0], ["Li", "8c", 0.25, 0.25, 0.25], ["Ag", "6b", 0, 0.5, 0.5], ["F", "24g", 0, 0.1849, 0.3126]]}}, "values": {"formation_energy_eV_per_atom": -2.232, "energy_above_hull_meV_per_atom": 11, "cohesive_energy_eV_per_atom": 3.54, "band_gap_eV": 0.0, "states_at_fermi_level_per_eV_per_atom": 0.76, "unenhanced_sommerfeld_coefficient_mJ_per_K2_per_mol_of_atoms": 1.8, "density_g_per_cm3": 4.79, "volume_Å3_per_atom": 11.52, "magnetic_order": "ferromagnetic", "kind_of_order_is_decided_in_this_method": false, "net_moment_μB_per_formula_unit": 2.0, "dimensions_of_bonding": 3, "is_polar": false, "nearest_neighbours_Å": {"Ag–F": 2.05, "Li–F": 2.05, "Rb–F": 2.81}, "neighbours": {"Rb": "12 F at 2.81 Å [RbF₁₂ icosahedron]", "Li": "6 F at 2.05 Å [LiF₆ octahedron, angles 87 to 93°]", "Ag": "8 F (4 at 2.05 and 4 at 2.82 Å) [AgF₄ square]", "F": "2 Ag at 2.05 and 2.82 Å, 2 Li at 2.05 Å and 1 Rb at 2.81 Å"}, "shortest_distances_of_other_pairs_Å": {"Rb–Li": 3.34, "Li–Ag": 3.34, "Rb–Ag": 3.86, "Li–Li": 3.86, "Ag–Ag": 3.86}, "lowest_mixture_of_other_formulas": [{"formula": "LiF", "space_group": "Fm-3m", "share_of_atoms": 0.4, "formation_energy_eV_per_atom": -3.171, "structure_is_from": "the Materials Project"}, {"formula": "AgF2", "space_group": "Pbca", "share_of_atoms": 0.3, "formation_energy_eV_per_atom": -1.328, "structure_is_from": "the Materials Project"}, {"formula": "RbAgF4", "space_group": "P2_1/c", "share_of_atoms": 0.3, "formation_energy_eV_per_atom": -1.921, "structure_is_by_analogy": true}], "energy_above_that_mixture_meV_per_atom": 11}, "notes_on_the_results": {"notes": ["Through its 6 F, Li shares edges with 6 Ag, and corners with 6 Li (Li–F–Li 141°). Through its 8 F, Ag shares edges with 8 Li and 4 Ag. That count leaves out Rb.", "The magnetic order is undecided, since the lowest states are too close to rank with confidence.", "Any gap is under 0.05 eV. Its Fermi level lies less than 0.1 eV above a gap of about 0.9 eV, with 2 electrons between them for every 20 atoms, and less than 0.1 eV below a gap of about 0.9 eV, with 1 hole between them for every 20 atoms."]}, "run_times": {"relaxation_and_ground_state": ["The learned potential PET-MAD, first guess at the structure, which DFT may not use (20 atoms): 12 s on 4 vCPUs (AMD EPYC).", "r²SCAN single point, 4 runs (20 atoms): from 9 s (5×5×5 k-mesh, light settings) to 20 s (108 k-points, spin-polarised, light settings) on 4 vCPUs (Intel Xeon), summing to 56 s.", "r²SCAN single point, 6 runs (spin-polarised): from 9 s (20 atoms, 5×5×5 k-mesh, light settings) to 41 s (20 atoms, 8×8×8 k-mesh) on 16 vCPUs (Intel Xeon), summing to 1.9 min.", "r²SCAN relaxation (20 atoms, 6×6×6 k-mesh, spin-polarised, 5 steps): 20 s on 16 vCPUs (Intel Xeon).", "r²SCAN single point with band energies, 2 runs (20 atoms, 8×8×8 k-mesh, spin-polarised): 12 s (bands at 24 k-points) and 18 s (bands at 57 k-points) on 16 vCPUs (Intel Xeon).", "Together these used 48 vCPU-minutes."]}}